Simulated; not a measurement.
{"formula": "Sr2GaGeP", "space_group": "P2_1/m", "property": "band gap", "method": {"name": "HSE06, without phonons or spin–orbit coupling, but for the values that name the coupling", "program": "dft"}, "notes": ["HSE06's band edges were sought on its k-mesh, at points where the ground state's bands lie at or near their edges, and where its own levels pointed to a narrower gap. So a place that symmetry doesn't fix is usually taken from those bands, and is only rough.", "Coordinates of k are in the reciprocal axes of the conventional cell."], "structure": {"cell": {"a": 7.449, "b": 4.237, "c": 9.319, "beta": 107.41}, "sites": [["Sr", "2e", 0.1858, 0.25, 0.4024], ["Sr", "2e", 0.2316, 0.25, 0.9653], ["Ga", "2e", 0.5038, 0.25, 0.7346], ["Ge", "2e", 0.6855, 0.25, 0.301], ["P", "2e", 0.8239, 0.25, 0.8232]], "relaxed_in": "r²SCAN+rVV10", "starting_structure": "a calculated one, made by putting other elements into a structure from the Materials Project or the Crystallography Open Database and relaxing it with the learned potential PET-OMat"}, "values": {"band_gap_eV": 0.39, "gap_type": "indirect", "valence_top_at": "Γ", "conduction_bottom_at": "near k = (0.31, 0.46, −0.22)", "least_direct_gap_eV": 0.88, "least_direct_gap_at": "near k = (0.07, 0, 0.01)", "band_gap_with_spin_orbit_eV": 0.39}, "ground_state": {"method": "r²SCAN+rVV10", "program": "dft", "energy_above_hull_meV_per_atom": 47, "band_gap_eV": 0.12, "magnetic_order": "none"}, "notes_on_the_results": {"notes": ["Spin–orbit coupling doesn't change the gap in r²SCAN on this structure, and so is taken not to change HSE06's."], "on_the_method": {"known_error": "In our tests on 27 semiconductors to which it gave under 1 eV, HSE06 missed the measured gap by 0.2 eV on average."}}, "run_times": {"this_property": ["HSE06 single point with band energies, 3 runs (10 atoms, 48 k-points): from 29 s to 38 s (both of those: bands at 9 k-points) on 16 vCPUs (AMD EPYC), summing to 1.7 min.", "r²SCAN single point, 2 runs (10 atoms): 9 s (36 k-points) and 24 s (144 k-points) on 4 vCPUs (AMD EPYC).", "r²SCAN single point with band energies (10 atoms, 90 k-points, bands at 118 k-points): 14 s on 16 vCPUs (AMD EPYC).", "r²SCAN single point with band energies, 2 runs (10 atoms, 90 k-points): 14 s (bands at 10 k-points) and 20 s (bands at 36 k-points) on 4 vCPUs (AMD EPYC).", "r²SCAN+SOC single point with band energies (10 atoms, 48 k-points, with a search for the band edges over many further k-points): 13 s on 16 vCPUs (AMD EPYC).", "Together these used 39 vCPU-minutes.", "Of these, the runs added for a study of the band edges with spin–orbit coupling (methods run: r²SCAN, r²SCAN+SOC) used 12 vCPU-minutes.", "A calculation may also rest on runs that weren't added for it."]}}